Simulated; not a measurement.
{"formula": "CdP4", "space_group": "P2_1/c", "property": "relaxed structure and ground state", "method": {"name": "BLYP", "program": "dft", "in_general": "The crystal is relaxed with density functional theory in a plane-wave PAW code, using BLYP, a GGA functional, with spin. DFT starts from a learned potential's guess (PET-MAD or PET-OMat) where that lies near the starting structure, and from the starting structure too where the guess goes far. A few collinear magnetic orders are tried wherever a moment survives, and the relaxation keeps the starting symmetry unless such an order lowers it. All this is at 0 K, for perfectly ordered crystals, without zero-point energy, spin–orbit coupling, a Hubbard U or long-range dispersion forces."}, "structure": {"cell": {"a": 5.475, "b": 5.34, "c": 7.911, "beta": 100.45}, "sites": [["Cd", "2a", 0, 0, 0], ["P", "4e", 0.2649, 0.215, 0.7478], ["P", "4e", 0.4024, 0.596, 0.1014]], "relaxed_in": "BLYP", "starting_structure": "a measured one from the Crystallography Open Database", "before_relaxation": {"space_group": "P2_1/c", "cell": {"a": 5.27, "b": 5.19, "c": 7.66, "beta": 99.47}, "sites": [["Cd", "2a", 0, 0, 0], ["P", "4e", 0.259, 0.205, 0.75], ["P", "4e", 0.398, 0.603, 0.097]]}}, "values": {"volume_Å3_per_atom": 22.75, "density_g_per_cm3": 3.45, "formation_energy_eV_per_atom": -0.088, "band_gap_eV": 0.69, "least_direct_gap_eV": 0.86, "magnetic_order": "none"}, "measured": ["Measured at an unlisted temperature: a = 5.270 Å, b = 5.190 Å, c = 7.660 Å and β = 99.47° (Krebs et al., Zeitschrift für anorganische und allgemeine Chemie 285, 15, 1956; COD 1537549). The relaxed volume is 10.1% larger. In the measured cell, the relaxed fractional coordinates put every atom within 0.07 Å of its measured place."], "notes_on_the_results": {"notes": ["Relaxed CdP₄: space group P2_1/c, 10 atoms in the primitive cell, 22.75 Å³ per atom, 3.45 g/cm³", "Neighbours: Cd has 6 P (2 at 2.69, 2 at 2.91 and 2 at 3.08 Å) [CdP₆ octahedron, uneven bonds, angles 87 to 93°]. P1 has 2 P at 2.23 Å (107° apart) and 2 Cd at 2.69 and 2.91 Å. P2 has 3 P (2 at 2.23 and 1 at 2.32 Å) and 1 Cd at 3.08 Å.", "Formation energy: −0.088 eV per atom, from hcp Cd (space group P6_3/mmc) and black P (space group Cmce; measured enthalpies usually start from red P or else from white P, which lies higher).", "Magnetism: no moments survive from a start with parallel spins.", "Band gap (BLYP): 0.69 eV, indirect, from Γ to a point near k = (0.42, 0.38, 0.11). The least direct gap is 0.86 eV, at a point near k = (0.39, 0.37, 0.12). Here k is in the reciprocal axes of the conventional cell."]}, "run_times": {"this_calculation": ["BLYP single point, 3 runs (10 atoms): from 7 s (192 k-points) to 11 s (168 k-points) on 4 vCPUs, summing to 26 s.", "BLYP relaxation (10 atoms, 90 k-points, 8 steps): 50 s on 4 vCPUs (Intel Xeon).", "BLYP single point with band energies (10 atoms, 96 k-points, bands at 181 k-points): 8 s on 16 vCPUs (Intel Xeon).", "BLYP single point with band energies, 2 runs (10 atoms, 96 k-points): 6 s (bands at 15 k-points) and 7 s (bands at 36 k-points) on 4 vCPUs (AMD EPYC).", "Together these used 8.1 vCPU-minutes."]}}